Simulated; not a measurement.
{"title": "SiH₃(g) + Cl* → SiH₃Cl(g), at a surface Si atom on Cl-covered Si(110)", "sort": "abstraction by a radical", "process": "epitaxy on Si from the vapour, or its doping, pretreatment or contamination", "equation": "SiH₃(g) + Cl* → SiH₃Cl(g)", "surface": "Cl-covered Si(110): unreconstructed. Each dangling bond bears Cl. That layer is crowded, so taking an atom from it also relieves strain. The site is a surface Si atom. In the equation, * marks a group on the surface.", "molecules": ["the silyl radical"], "series": [{"series": "abstraction by a radical, as the reaction changes (crystal: Si; face: (110); cover of the other sites: Cl; at a surface Si atom)", "what_changes": "the reaction", "here": "SiH₃(g) + Cl* → SiH₃Cl(g)"}, {"series": "abstraction by a radical, as the face changes (reaction: SiH₃(g) + Cl* → SiH₃Cl(g); crystal: Si; cover of the other sites: Cl)", "what_changes": "the face", "here": "(110), at a surface Si atom"}, {"series": "abstraction by a radical, as the crystal changes (reaction: SiH₃(g) + Cl* → SiH₃Cl(g); face: (110); cover of the other sites: Cl)", "what_changes": "the crystal", "here": "Si, at a surface Si atom"}], "method": {"slab": "The slab has 5 atomic layers, and was built at the bulk's r²SCAN+rVV10 lattice constants. Its lowest layer is held, as is the underside's ending of H. The top's reconstruction and cover were chosen, and weren't tested against others. For this record DFT relaxed all but the 24 held atoms of the slab's 84 (Si₆₀H₁₂Cl₁₂), in a periodic cell of 11.53 by 10.87 Å at 90° (1.25 nm²) that is 27.5 Å high.", "dft": "Plane-wave PAW DFT in our DFT code, with a cutoff of 510 eV (around which the plane waves fade out), a 2×2 mesh of k-points shifted from Γ by 0.5 and 0.5 of a step, Gaussian smearing of 0.02 eV and a dipole correction. Each gas is one molecule in a box, at the same cutoff. Structures were converged on r²SCAN+rVV10's own forces, to 0.03 eV/Å unless a doubt says otherwise, by our optimiser, in which a learned potential only chooses the next point. Each energy is then a single point with a search for lower electronic states, magnetic ones included. The values in HSE06-D3(BJ), rev-vdW-DF2 and RPBE are such single points on r²SCAN+rVV10's structures, and not those methods' own minima or saddles. RPBE has no dispersion term, so can put a state that dispersion binds, as it does a large adsorbed molecule, far too high.", "search": "Paths were searched with the potential PET-MAD (PET-MAD-S 1.6, learned from r²SCAN without spin), with D3(BJ) added. From 1 choice of reacting atoms it relaxed 240 poses with the bonds half made, tried to climb from 26 of them to saddles, and drove the bonds from 30 other starts, and found 30 paths, repeats included. One of the lowest paths was then tried in DFT. Each saddle has a negative curvature in DFT, and was followed down on both sides. A lower path, or another reaction altogether, may exist. Any barrier between the gas and the path's start wasn't searched for in DFT.", "clusters": "A value “on a cluster” is the slab's in HSE06-D3(BJ), plus the named method's less HSE06-D3(BJ)'s on H12ClSi5, which is cut from each structure around the reacting atoms, with H on its 9 cut bonds. A gas is its own cluster. Those runs are our DFT code's, all-electron and scalar-relativistic, with the functionals in x2c-TZVPPall with added diffuse functions, and with no counterpoise correction. CCSD(T) is on restricted Hartree–Fock orbitals, with a frozen core and frozen natural orbitals, in x2c-TZVPPall, and MP2 adds the step to x2c-QZVPPall with diffuse functions, without extrapolating. Whatever the cluster leaves out, such as most of a molecule's binding by dispersion, stays the hybrid's. As a test of the cut, the change from r²SCAN+rVV10 to HSE06-D3(BJ) in the reaction energy differs by 0.00 eV between cluster and slab, or 0% of that value.", "zero_point_terms": "They are harmonic, from the vibrations of 9 atoms at and around the reacting bonds, with all the others held. Each is for r²SCAN+rVV10's own states, and needn't suit a method whose value is between others.", "warnings": "The optimiser's points go through the program's interface for dynamics, which can warn of a trajectory's energy whenever the search jumps to an unrelated structure. A real change of electronic state at a given structure shows against its single point, and is then listed as a doubt."}, "known_errors": ["This sort of step missed our check against measurements. Against 3 measured activation energies for an H atom to take hydrogen from silicon or diamond, with zero-point terms added and the lowest of our mechanisms for each, r²SCAN+rVV10 was off by 0.15 eV on average (131% of their mean size), and too low in each. Most of that error is diamond's, as silicon has almost no barrier.", "In 94 random steps of this kind, a second search with two to four times the tries found a path more than 0.1 eV lower, or one with no barrier, in 6, where barriers averaged 1.0 eV. Six slower ones hadn't ended, and neither search can find a mechanism that wasn't among its routes.", "On our structures, mostly of non-metals, VASP's single points repeated 133 of r²SCAN+rVV10's barriers to 0.008 eV on average (1% of their mean size), and 159 reaction energies to 0.012 eV (1%). A finer k-mesh moved such values by under 0.01 eV on average (under 1%), and by 0.17 eV at most.", "Energies are electronic ones, extrapolated to no smearing, with no zero-point, thermal or entropy terms and no spin–orbit coupling. They hold for this slab and coverage, and the slab's size wasn't varied for this case."], "doubts": ["Some of these results are doubtful; see the notes after them."], "reacting_bonds": {"site_and_mechanism": "the radical bonds to the Cl atom", "bonds_to_form": ["Si85–Cl83"], "bonds_to_break": ["Si5–Cl83"]}, "outcome": "One saddle was found on the path. The path's largest rise is from the path's end to the products apart.", "values": [{"quantity": "barrier", "definition": "The energy of the saddle less that of intermediate 1.", "eV": {"r²SCAN+rVV10": 0.07, "CCSD(T) on a cluster": 0.23, "HSE06-D3(BJ)": 0.12, "rev-vdW-DF2": -0.02, "RPBE": 0.07, "ωB97M-V on a cluster": 0.19}, "agreement": "The slab's 3 methods with dispersion lie on both sides of zero, and span 0.14 eV.", "zero_point_term_to_add_eV": {"r²SCAN+rVV10": -0.01}}, {"quantity": "saddle's energy from the gas", "definition": "The energy of the saddle less that of the reactants apart. It's negative where the saddle lies below the gas's level.", "eV": {"r²SCAN+rVV10": -0.09, "CCSD(T) on a cluster": 0.06, "HSE06-D3(BJ)": -0.08, "rev-vdW-DF2": -0.2, "RPBE": 0.15, "ωB97M-V on a cluster": 0.03}, "agreement": "The slab's 3 methods with dispersion agree on the sign, and span 0.12 eV. RPBE, without dispersion, has the opposite sign to r²SCAN+rVV10. CCSD(T) on a cluster has the opposite sign to r²SCAN+rVV10. ωB97M-V on a cluster has the opposite sign to r²SCAN+rVV10.", "zero_point_term_to_add_eV": {"r²SCAN+rVV10": 0.02}}, {"quantity": "reverse barrier", "definition": "The energy of the saddle less that of the path's end. In RPBE, another of the path's saddles or minima gives a larger value, which is the one given.", "eV": {"r²SCAN+rVV10": 1.24, "CCSD(T) on a cluster": 1.43, "HSE06-D3(BJ)": 1.31, "rev-vdW-DF2": 1.18, "RPBE": 1.45, "ωB97M-V on a cluster": 1.41}, "agreement": "The slab's 3 methods with dispersion span 0.13 eV, or 10% of r²SCAN+rVV10's value.", "zero_point_term_to_add_eV": {"r²SCAN+rVV10": -0.09}}, {"quantity": "largest rise", "definition": "Each method's own largest rise from one state to a later one, between the reactants and the products, among the states that it calculated. In r²SCAN+rVV10 it's from the path's end to the products apart.", "eV": {"r²SCAN+rVV10": 0.3, "CCSD(T) on a cluster": 0.32, "HSE06-D3(BJ)": 0.36, "rev-vdW-DF2": 0.29, "RPBE": 0.15, "ωB97M-V on a cluster": 0.33}, "agreement": "The slab's 3 methods with dispersion span 0.07 eV, or 23% of r²SCAN+rVV10's value.", "zero_point_term_to_add_eV": {"r²SCAN+rVV10": -0.02}}, {"quantity": "adsorption energy", "definition": "The energy of intermediate 1 less that of the reactants apart. It's negative where the gas binds, before it reacts. Only places near the reacting sites were searched.", "eV": {"r²SCAN+rVV10": -0.16, "CCSD(T) on a cluster": -0.17, "HSE06-D3(BJ)": -0.2, "rev-vdW-DF2": -0.18, "RPBE": 0.08, "ωB97M-V on a cluster": -0.16}, "agreement": "The slab's 3 methods with dispersion agree on the sign, and span 0.04 eV, or 25% of r²SCAN+rVV10's value. RPBE, without dispersion, has the opposite sign to r²SCAN+rVV10.", "zero_point_term_to_add_eV": {"r²SCAN+rVV10": 0.03}}, {"quantity": "reaction energy", "definition": "The energy of the products apart less that of the reactants apart. It's negative where the step releases energy. The surface after was relaxed from this path's end, and may not be in its lowest form.", "eV": {"r²SCAN+rVV10": -1.04, "CCSD(T) on a cluster": -1.06, "HSE06-D3(BJ)": -1.03, "rev-vdW-DF2": -1.09, "RPBE": -1.5, "ωB97M-V on a cluster": -1.06}, "agreement": "The slab's 3 methods with dispersion agree on the sign, and span 0.06 eV, or 6% of r²SCAN+rVV10's value. RPBE, without dispersion, has the same sign as r²SCAN+rVV10.", "zero_point_term_to_add_eV": {"r²SCAN+rVV10": 0.08}}, {"quantity": "reaction energy before anything leaves", "definition": "The energy of the path's end less that of the reactants apart.", "eV": {"r²SCAN+rVV10": -1.34, "CCSD(T) on a cluster": -1.37, "HSE06-D3(BJ)": -1.38, "rev-vdW-DF2": -1.38, "RPBE": -1.27, "ωB97M-V on a cluster": -1.38}, "agreement": "The slab's 3 methods with dispersion agree on the sign, and span 0.04 eV, or 3% of r²SCAN+rVV10's value. RPBE, without dispersion, has the same sign as r²SCAN+rVV10.", "zero_point_term_to_add_eV": {"r²SCAN+rVV10": 0.11}}, {"quantity": "desorption energy of what leaves", "definition": "The energy of the products apart less that of the path's end. It includes the surface's relaxation afterwards, and no barrier to it was searched for.", "eV": {"r²SCAN+rVV10": 0.3, "CCSD(T) on a cluster": 0.32, "HSE06-D3(BJ)": 0.36, "rev-vdW-DF2": 0.29, "RPBE": -0.23, "ωB97M-V on a cluster": 0.33}, "agreement": "The slab's 3 methods with dispersion agree on the sign, and span 0.07 eV, or 23% of r²SCAN+rVV10's value. RPBE, without dispersion, has the opposite sign to r²SCAN+rVV10.", "zero_point_term_to_add_eV": {"r²SCAN+rVV10": -0.02}}], "rate_constants": {"about": "log₁₀ of rates in s⁻¹ over one saddle at one site, by harmonic transition-state theory. Each takes its method's energies, and r²SCAN+rVV10's quantum vibrations of the atoms that the zero-point terms cover, with those under 50 cm⁻¹ raised to that. The spread is that of the methods with dispersion. It isn't the whole error, since tunnelling, other paths, anharmonic motion and the other atoms' entropy are left out. None is given where a barrier is too low for the theory, or from a molecule that the method binds by under 3kT. They haven't been checked against measurements, and aren't rates of growth or etching.", "tables": [{"of": "From the gas over the saddle. It's for a free site and an ideal gas at 1 Torr, and holds while adsorbed molecules mostly desorb again. None is given where they would mostly fill the site.", "rates": [{"celsius": 400, "log10_per_second": {"r²SCAN+rVV10": 4.2, "CCSD(T) on a cluster": 3.0, "HSE06-D3(BJ)": 4.0, "rev-vdW-DF2": null, "RPBE": 2.3, "ωB97M-V on a cluster": 3.2}}, {"celsius": 600, "log10_per_second": {"r²SCAN+rVV10": 4.2, "CCSD(T) on a cluster": 3.3, "HSE06-D3(BJ)": 4.1, "rev-vdW-DF2": null, "RPBE": 2.8, "ωB97M-V on a cluster": 3.5}}, {"celsius": 800, "log10_per_second": {"r²SCAN+rVV10": 4.3, "CCSD(T) on a cluster": 3.6, "HSE06-D3(BJ)": 4.2, "rev-vdW-DF2": null, "RPBE": 3.2, "ωB97M-V on a cluster": 3.7}}, {"celsius": 1000, "log10_per_second": {"r²SCAN+rVV10": 4.4, "CCSD(T) on a cluster": 3.8, "HSE06-D3(BJ)": 4.3, "rev-vdW-DF2": null, "RPBE": 3.4, "ωB97M-V on a cluster": 3.9}}]}, {"of": "Backwards from the path's end over the saddle. The molecule can desorb instead, so this doesn't rank gases by how readily they react.", "rates": [{"celsius": 400, "log10_per_second": {"r²SCAN+rVV10": 4.2, "CCSD(T) on a cluster": 2.7, "HSE06-D3(BJ)": 3.7, "rev-vdW-DF2": 4.6, "RPBE": null, "ωB97M-V on a cluster": 2.9}, "spread_in_decades": 1.9}, {"celsius": 600, "log10_per_second": {"r²SCAN+rVV10": 6.2, "CCSD(T) on a cluster": 5.1, "HSE06-D3(BJ)": 5.9, "rev-vdW-DF2": 6.6, "RPBE": null, "ωB97M-V on a cluster": 5.3}, "spread_in_decades": 1.5}, {"celsius": 800, "log10_per_second": {"r²SCAN+rVV10": 7.6, "CCSD(T) on a cluster": 6.7, "HSE06-D3(BJ)": 7.2, "rev-vdW-DF2": null, "RPBE": null, "ωB97M-V on a cluster": 6.8}}, {"celsius": 1000, "log10_per_second": {"r²SCAN+rVV10": null, "CCSD(T) on a cluster": null, "HSE06-D3(BJ)": 8.2, "rev-vdW-DF2": null, "RPBE": null, "ωB97M-V on a cluster": null}}]}]}, "notes": ["Where two minima follow each other on the path, the saddle between them wasn't located. They can differ in conformation or in bonding.", "In the potential, 30 of the 30 paths that were found reached the product with no saddle."], "states": {"about": "All of these are r²SCAN+rVV10's, unless a key names another method. An atom's number is its place in the cell, and a bonded neighbour is any atom within about 1.3 times the sum of the covalent radii, which at a saddle can be a mere contact. Energies count from the surface before the step, with any arriving gas far away. An imaginary wavenumber is from DFT's curvature along a direction that the optimiser's model gave, so its size is a lower limit. Stiff vibrations are the harmonic ones above 1300 cm⁻¹, of the atoms around the reacting bonds alone. Bader's charges are left out where their basins were doubtful, and on a slab with covalent bonds between like atoms, where their signs can mislead. Löwdin's are on another scale, and are too positive by the electrons that their orbitals miss, as their mean shows. Atoms' moments are Hirshfeld's. A slab's gap and edges are those of the whole thin slab at its k-points, surface states and underside included, so they aren't the material's own. Those points omit Γ, so they can overstate even the slab's gap, and serve only to compare states. Where a molecule has no bound empty level, its LUMO is a state of its box. The dipole is the whole cell's, and is positive where its positive end is on top.", "in_order": [{"state": "the surface before the step", "is": "a minimum", "lengths_Å": {"Si5–Cl83": 2.05}, "bonded_neighbours_Å": {"Si5": "Cl83 2.05, Si3 2.32, Si2 2.32, Si17 2.34", "Cl83": "Si5 2.05"}, "loewdin_charges_e": {"Si5": 0.34, "Cl83": -0.18, "mean of all atoms": 0.05}, "gap_eV": {"r²SCAN+rVV10": 2.05, "HSE06-D3(BJ)": 2.49}, "band_edges_from_the_vacuum_eV": {"r²SCAN+rVV10": {"highest_filled": -6.44, "lowest_empty": -4.39}, "HSE06-D3(BJ)": {"highest_filled": -6.77, "lowest_empty": -4.28}}, "dipole_e_Å": -0.85}, {"state": "the arriving gas", "is": "a molecule of SiH₃", "stiff_vibrations_per_cm": [2203, 2240, 2241], "bonded_neighbours_Å": {"Si85": "H88 1.48, H86 1.48, H87 1.48"}, "loewdin_charges_e": {"Si85": 0.39, "mean of all atoms": 0.05}, "moments_muB": {"molecule": 1.0, "Si85": 0.86}, "homo_lumo_gap_eV": {"r²SCAN+rVV10": 2.72, "HSE06-D3(BJ)": 3.07}}, {"state": "the path's start", "is": "a minimum", "energy_eV": -0.14, "lengths_Å": {"Si85–Cl83": 3.49, "Si5–Cl83": 2.05}}, {"state": "intermediate 1", "is": "a minimum", "energy_eV": -0.16, "lengths_Å": {"Si85–Cl83": 3.58, "Si5–Cl83": 2.06}, "stiff_vibrations_per_cm": [2201, 2236, 2241], "bonded_neighbours_Å": {"Si5": "Cl83 2.06, Si3 2.32, Si2 2.32, Si17 2.34", "Cl83": "Si5 2.06", "Si85": "H88 1.48, H86 1.48, H87 1.48"}, "loewdin_charges_e": {"Si5": 0.33, "Cl83": -0.17, "Si85": 0.38, "mean of all atoms": 0.05}, "moments_muB": {"cell": 1.0, "Si85": 0.79}, "gap_eV": {"r²SCAN+rVV10": 1.22, "HSE06-D3(BJ)": 1.61}, "dipole_e_Å": -0.84}, {"state": "the saddle", "is": "a saddle", "energy_eV": -0.09, "lengths_Å": {"Si85–Cl83": 2.81, "Si5–Cl83": 2.14}, "angles_deg": {"Si5–Cl83–Si85": 156}, "imaginary_wavenumber_per_cm": 139, "stiff_vibrations_per_cm": [2215, 2254, 2265], "bonded_neighbours_Å": {"Si5": "Cl83 2.14, Si3 2.32, Si2 2.32, Si17 2.35", "Cl83": "Si5 2.14", "Si85": "H88 1.48, H87 1.48, H86 1.48"}, "loewdin_charges_e": {"Si5": 0.26, "Cl83": -0.17, "Si85": 0.47, "mean of all atoms": 0.05}, "moments_muB": {"cell": 1.0, "Si85": 0.58, "Si5": 0.12}, "gap_eV": {"r²SCAN+rVV10": 1.01, "HSE06-D3(BJ)": 1.24}, "dipole_e_Å": -0.68}, {"state": "intermediate 2", "is": "a minimum", "energy_eV": -1.32, "lengths_Å": {"Si85–Cl83": 2.06, "Si5–Cl83": 3.75}, "stiff_vibrations_per_cm": [2244, 2254, 2260], "bonded_neighbours_Å": {"Si5": "Si17 2.30, Si2 2.31, Si3 2.31", "Cl83": "Si85 2.06", "Si85": "H88 1.48, H87 1.48, H86 1.48, Cl83 2.06"}, "loewdin_charges_e": {"Si5": 0.04, "Cl83": -0.26, "Si85": 0.78, "mean of all atoms": 0.05}, "moments_muB": {"cell": 1.0, "Si5": 0.55}, "gap_eV": {"r²SCAN+rVV10": 1.17, "HSE06-D3(BJ)": 1.52}, "dipole_e_Å": -0.65}, {"state": "the path's end", "is": "a minimum", "energy_eV": -1.34, "lengths_Å": {"Si85–Cl83": 2.06, "Si5–Cl83": 3.65}, "stiff_vibrations_per_cm": [2245, 2256, 2260], "bonded_neighbours_Å": {"Si5": "Si17 2.30, Si2 2.31, Si3 2.31", "Cl83": "Si85 2.06", "Si85": "H87 1.48, H88 1.48, H86 1.48, Cl83 2.06"}, "loewdin_charges_e": {"Si5": 0.05, "Cl83": -0.26, "Si85": 0.78, "mean of all atoms": 0.05}, "moments_muB": {"cell": 1.0, "Si5": 0.54}, "gap_eV": {"r²SCAN+rVV10": 1.17, "HSE06-D3(BJ)": 1.51}, "dipole_e_Å": -0.65}, {"state": "the surface after the step", "is": "a minimum", "bonded_neighbours_Å": {"Si5": "Si17 2.30, Si3 2.31, Si2 2.31"}, "loewdin_charges_e": {"Si5": 0.04, "mean of all atoms": 0.05}, "moments_muB": {"cell": 1.0, "Si5": 0.56}, "gap_eV": {"r²SCAN+rVV10": 1.18, "HSE06-D3(BJ)": 1.53}, "band_edges_from_the_vacuum_eV": {"r²SCAN+rVV10": {"highest_filled": -6.01, "lowest_empty": -4.83}, "HSE06-D3(BJ)": {"highest_filled": -6.28, "lowest_empty": -4.75}}, "dipole_e_Å": -0.81}, {"state": "the leaving gas", "is": "a molecule of SiH₃Cl", "lengths_Å": {"Si85–Cl83": 2.05}, "stiff_vibrations_per_cm": [2247, 2256, 2256], "bonded_neighbours_Å": {"Cl83": "Si85 2.05", "Si85": "H88 1.48, H86 1.48, H87 1.48, Cl83 2.05"}, "loewdin_charges_e": {"Cl83": -0.26, "Si85": 0.8, "mean of all atoms": 0.06}, "homo_lumo_gap_eV": {"r²SCAN+rVV10": 7.3, "HSE06-D3(BJ)": 7.87}}]}, "structures": {"about": "Positions in Å of the reacting groups and the atoms that hold them, with the vacuum along +z. The slab is periodic in its plane, so two bonded atoms may be printed a cell apart. The minima and saddles are r²SCAN+rVV10's.", "the path's start": "Si2 3.84 1.38 14.78; Si3 7.69 1.37 14.78; Si5 5.77 2.67 14.83; Si17 5.77 4.09 12.97; Cl83 5.77 3.34 16.77; Si85 5.45 4.19 20.14; H86 6.70 4.74 19.54; H87 4.25 4.85 19.58; H88 5.38 2.72 20.01", "the saddle": "Si2 3.86 1.38 14.77; Si3 7.68 1.38 14.78; Si5 5.77 2.69 14.88; Si17 5.77 4.08 12.98; Cl83 5.72 3.19 16.95; Si85 4.73 3.13 19.58; H86 5.73 3.37 20.65; H87 3.71 4.20 19.51; H88 4.15 1.78 19.63", "the path's end": "Si2 3.89 1.46 14.83; Si3 7.64 1.46 14.84; Si5 5.77 2.82 14.79; Si17 5.76 4.08 12.86; Cl83 5.77 3.22 18.42; Si85 5.22 1.70 19.69; H86 5.73 2.04 21.03; H87 3.74 1.61 19.71; H88 5.81 0.44 19.21"}, "notes_on_the_results": {"doubts": ["One of the potential's lowest adsorbed complexes reacted as DFT relaxed it, by this step or another, so there may be a way with no barrier, or a deeper well before the saddle."]}, "run_times": ["relaxations with the learned potential PET-MAD and D3(BJ) (84 atoms): 43 s on 8 vCPUs (AMD EPYC).", "search for the step's paths with the learned potential PET-MAD and D3(BJ), 2 runs (88 atoms): 416 to 1,277 s each on 16 vCPUs (AMD EPYC).", "r²SCAN+rVV10 relaxation in our DFT code, with the learned potential PET-MAD choosing the steps, 4 runs (83 to 88 atoms): 34 to 430 s each on 16 vCPUs (AMD EPYC, Intel Xeon).", "r²SCAN+rVV10 single point in our DFT code, with a search for lower electronic states, 9 runs (83 to 88 atoms): 54 to 488 s each on 16 vCPUs (AMD EPYC, Intel Xeon).", "r²SCAN+rVV10 relaxation of a molecule in our DFT code, with the learned potential PET-MAD choosing the steps, 3 runs (4 to 5 atoms): 26 to 40 s each on 8 vCPUs (AMD EPYC, Intel Xeon).", "r²SCAN+rVV10 single point of a molecule in our DFT code, with a search for lower electronic states, 3 runs (4 to 5 atoms): 18 to 39 s each on 8 vCPUs (AMD EPYC, Intel Xeon).", "r²SCAN+rVV10 search for saddles and their ends in our DFT code, with the learned potential PET-MAD choosing the steps, 2 runs (88 atoms): 2,514 to 2,820 s each on 16 vCPUs (AMD EPYC).", "search for the lowest product with the learned potential PET-MAD and D3(BJ) (88 atoms): 81 s on 16 vCPUs (Intel Xeon).", "rev-vdW-DF2 single point of a molecule in our DFT code, with a search for lower electronic states, 3 runs (4 to 5 atoms): 13 to 40 s each on 8 vCPUs (AMD EPYC, Intel Xeon).", "RPBE single point of a molecule in our DFT code, with a search for lower electronic states, 3 runs (4 to 5 atoms): 7 to 14 s each on 8 vCPUs (AMD EPYC, Intel Xeon).", "HSE06-D3(BJ) single point of a molecule in our DFT code, with a search for lower electronic states, 3 runs (4 to 5 atoms): 10 to 54 s each on 8 vCPUs (AMD EPYC, Intel Xeon).", "rev-vdW-DF2 single point in our DFT code, with a search for lower electronic states, 2 runs (83 to 84 atoms): 50 to 84 s each on 16 vCPUs (AMD EPYC).", "RPBE single point in our DFT code, with a search for lower electronic states, 2 runs (83 to 84 atoms): 40 to 55 s each on 16 vCPUs (AMD EPYC).", "HSE06-D3(BJ) single point in our DFT code, with a search for lower electronic states, 2 runs (83 to 84 atoms): 14 to 17 s each on one H200.", "r²SCAN+rVV10 force constants by finite differences in our DFT code, 7 runs (83 to 88 atoms): 261 to 2,074 s each on 16 vCPUs (AMD EPYC, Intel Xeon).", "r²SCAN+rVV10 force constants by finite differences in our DFT code, 3 runs (4 to 5 atoms): 109 to 199 s each on 8 vCPUs (AMD EPYC, Intel Xeon).", "rev-vdW-DF2 single points on 5 structures in our DFT code, with a search for lower electronic states (88 atoms): 1,567 s on 16 vCPUs (Intel Xeon).", "RPBE single points on 5 structures in our DFT code, with a search for lower electronic states (88 atoms): 1,296 s on 16 vCPUs (Intel Xeon).", "HSE06-D3(BJ) single points on 5 structures in our DFT code, with a search for lower electronic states (88 atoms): 1,512 s on 16 vCPUs (AMD EPYC).", "single points of a molecule or a capped cluster in HSE06-D3(BJ), ωB97M-V, r²SCAN+rVV10, in a triple-zeta basis, in our DFT code, 8 runs (4 to 18 atoms): 4 to 54 s each on 8 vCPUs (AMD EPYC).", "CCSD(T) of a molecule or a capped cluster in a triple-zeta basis, with MP2 in a quadruple-zeta one, in our DFT code, 4 runs (4 to 14 atoms): 4 to 297 s each on 8 vCPUs (AMD EPYC).", "CCSD(T) of a molecule or a capped cluster in a triple-zeta basis, with MP2 in a quadruple-zeta one, in our DFT code, 4 runs (18 atoms): 97 to 267 s each on 16 vCPUs (AMD EPYC)."]}